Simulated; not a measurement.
{"formula": "Cu5RuBr12", "space_group": "C2/m", "property": "Bader charges", "method": {"name": "r²SCAN+U+rVV10 (U = 3 eV on Cu), with Bader's analysis of the density", "program": "our DFT code", "known_error": "In our tests on over 100 crystals, our DFT code's and VASP's mean charges of an element differed by 0.01 e in the median, and by about 0.3 e at most, in perchlorates, where our DFT code's match a calculation with all the electrons."}, "notes": ["Sites are numbered by element in the order of the structure's list, and are given only where an element's atoms differ by 0.05 e or more.", "A Bader charge is not an oxidation state: in a salt it's usually smaller, and in an alloy it also counts how the atoms share the space.", "Our own script averages the atoms' charges, and gives any maximum of the density on a bond between two like atoms of a non-metal or metalloid to those atoms.", "The remaining notes are on the crystal's structure and ground state.", "r²SCAN+U+rVV10 can choose the wrong magnetic order, or give one to a crystal that really has none.", "Where Cu is beyond divalent, the gap and the moments can be false: r²SCAN with a U gave both to LaCuO₃, whose films are paramagnetic metals (Wang et al., arXiv:2504.07369, 2025)."], "caution": "The crystal's structure or ground state is in some doubt; see the notes after the results.", "values": {"mean_charges_e": {"Cu": 0.76, "Ru": 0.92, "Br": -0.39}, "charges_of_unlike_sites_e": {"Cu1": 0.81, "Cu2": 0.81, "Cu3": 0.69, "Br1": -0.35, "Br2": -0.42, "Br3": -0.38, "Br4": -0.41}, "mean_basin_volumes_Å3": {"Cu": 12.1, "Ru": 14.5, "Br": 30.1}}, "structure": {"cell": {"a": 6.76, "b": 10.719, "c": 12.37, "beta": 103.35}, "sites": [["Cu", "2a", 0, 0, 0], ["Cu", "4g", 0, 0.3333, 0], ["Cu", "4h", 0, 0.1709, 0.5], ["Ru", "2d", 0, 0.5, 0.5], ["Br", "4i", 0.1375, 0, 0.3937], ["Br", "4i", 0.3293, 0, 0.8781], ["Br", "8j", 0.0911, 0.3349, 0.3776], ["Br", "8j", 0.17, 0.1667, 0.1217]], "relaxed_in": "r²SCAN+U+rVV10 (U = 3 eV on Cu)", "starting_structure": "a calculated one from the Alexandria database"}, "ground_state": {"method": "r²SCAN+U+rVV10", "program": "our DFT code", "energy_above_hull_meV_per_atom": 12, "magnetic_order": "antiferromagnetic", "kind_of_order_is_decided_in_this_method": false}, "notes_on_the_results": {"notes": ["The remaining notes are on the crystal's structure and ground state.", "The magnetic order is undecided, since the lowest states are too close to rank with confidence.", "In its magnetic order, a distortion shifts atoms by up to 0.05 Å, which is averaged out in the structure that is given.", "The crystal has moments on Ru, which has no U, and in our tests on such compounds so narrow a gap in r²SCAN+U+rVV10 was typically a seventh of HSE06's.", "The ground state leaves out spin–orbit coupling, which is strong on Ru, and can change or remove the moments, and with them the order and any gap."]}, "run_times": {"this_property": ["Our DFT code, r²SCAN+U+rVV10 single point with Bader charges (36 atoms, 128 k-points, spin-polarised): 11 min on 16 vCPUs (Intel Xeon)."]}}